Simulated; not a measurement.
{"formula": "BaNi2Ge", "space_group": "R-3m", "property": "plasma frequency and Fermi velocity", "method": {"name": "r²SCAN", "program": "The DFT code and BoltzTraP2 26.3.1", "known_error": "In our tests on 28 metals, its plasma frequencies missed the measured ones by 13% in the median and were mostly too high, most of all in the magnets Fe and FeSn, at 1.7 and 2.6 times the measured."}, "notes": ["BoltzTraP2 interpolated the bands from 786 irreducible k-points. The sums over the Fermi surface are at 300 K, without spin–orbit coupling. The plasma frequency is Drude's, unscreened. All electrons are taken to have one mean free path λ, which isn't calculated. Correlations that make electrons heavier are left out."], "values": {"plasma_frequency_eV": 4.98, "rms_fermi_velocity_1e5_m_per_s": 5.38, "resistivity_times_mean_free_path_1e-16_ohm_m2": 11.5, "lowest_plasma_frequency_eV": 1.69, "highest_plasma_frequency_eV": 5.98, "resistivity_times_mean_free_path_along_best_axis_1e-16_ohm_m2": 8.1, "resistivity_times_mean_free_path_along_worst_axis_1e-16_ohm_m2": 70.2}, "structure": {"cell": {"a": 4.128, "c": 16.642}, "sites": [["Ba", "3a", 0, 0, 0], ["Ni", "6c", 0, 0, 0.1865], ["Ge", "3b", 0, 0, 0.5]], "relaxed_in": "r²SCAN", "starting_structure": "a calculated one from the Alexandria database"}, "ground_state": {"method": "r²SCAN", "program": "dft", "energy_above_hull_meV_per_atom": 36, "magnetic_order": "none"}, "notes_on_the_results": {"notes": ["The plasma frequency is 5.98 eV in the ab plane and 1.69 along c, with a root mean square of 4.98. On their own k-mesh, these sums have 0.67 states per eV and atom at the Fermi level.", "The resistivity times λ is 8.10 × 10⁻¹⁶ Ω m² in the ab plane and 70.2 along c, with a harmonic mean of 11.5.", "The remaining notes are on the crystal's structure and ground state.", "Another structure of this formula, one from Alexandria in space group Pmmn, lies 17 meV per atom below the crystal."]}, "run_times": {"this_property": ["r²SCAN single point with band energies, 4 runs (4 atoms, 675 k-points): from 10 s (bands at 133 k-points) to 19 s (bands at 320 k-points) on 4 vCPUs (AMD EPYC), summing to 61 s.", "r²SCAN single point with band energies (4 atoms, 675 k-points, bands at 786 k-points): 6 s on 16 vCPUs (AMD EPYC).", "BoltzTraP2, band interpolation and Boltzmann transport, 3 runs (4 atoms, 3 bands): from 7 s (133 irreducible k-points) to 8 s (786 irreducible k-points) on 4 vCPUs (AMD EPYC), summing to 22 s.", "Together these used 7.1 vCPU-minutes."]}}